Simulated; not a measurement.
{"formula": "Ta2Ni3S8", "space_group": "Pbam", "property": "point defect", "of": {"defect": "N on S's site", "site": ["S", "4g", 0.015, 0.8455, 0]}, "method": {"name": "HSE06 supercell at one k-point, with the atoms held where r²SCAN left them after a search in PBEsol, and corrected for its size", "program": "VASP 6.6.1, with our DFT code for the band gap and the permittivities, and pydefect 0.10.1 for the correction"}, "notes": ["Only the nearest neighbours are listed, so longer bonds may be left out."], "values": {"host_band_gap_eV": 1.09, "stable_charges": [1, -1], "transition_levels": [{"charges": "+1/-1", "above_valence_band_eV": 0.41, "below_conduction_band_eV": 0.68}]}, "structure": {"cell": {"a": 10.36, "b": 14.264, "c": 3.327}, "sites": [["Ni", "2a", 0, 0, 0], ["Ni", "4g", 0.1484, 0.2681, 0], ["Ta", "4h", 0.1888, 0.8742, 0.5], ["S", "4g", 0.015, 0.8455, 0], ["S", "4g", 0.2122, -0.0002, 0], ["S", "4h", 0.0788, 0.3604, 0.5], ["S", "4h", 0.2321, 0.7086, 0.5]], "relaxed_in": "r²SCAN", "starting_structure": "a measured one from the Crystallography Open Database"}, "ground_state": {"method": "r²SCAN", "program": "our DFT code", "energy_above_hull_meV_per_atom": 0, "magnetic_order": "none"}, "notes_on_the_results": {"notes": ["Charges from +1 to −1 were calculated, in a supercell of 78 atoms whose images lie 10.0 Å apart. There, at one mean-value k-point, away from Γ, VASP relaxed twelve defect structures with PBEsol, and then, with r²SCAN, the best at each charge that the defect held. A relaxation stops, often at its first step in the second functional, once it is predicted to gain under 4 meV more in the first or 8 meV in the second, and that gain is counted. One that runs out of steps may have up to 50 meV left. The size correction (after Kumagai and Oba) uses a static permittivity of 12.1 to 17.7 by axis. Of three sites it is on the one that is lowest at a charge of −1, by 0.37 and 0.38 eV in PBEsol. Its other charges were started only there, and on another site its levels may differ. Of the four sites that S has, only three were calculated.", "VASP then ran HSE06 on two of the defect's structures and on the perfect cell, with the atoms held. Those are the states that were stable in r²SCAN or might become so, and the hybrid hasn't tested any other charge. The valence-band top is the perfect cell's highest level, moved by r²SCAN's step from its k-point to the true top, and the gap of 1.1 eV is HSE06's by our DFT code. These values leave out spin–orbit coupling, which hardly changes the ground state's gap.", "As the Fermi level rises through the gap, the defect's charge goes from +1 to −1. (+1/−1) lies 0.41 eV above the valence-band top and 0.68 eV below the conduction-band bottom. It takes more than one electron at once (negative U), and there the charge 0 lies 0.27 eV higher by a hydrogen-like estimate.", "Counting from the valence-band top, the study from r²SCAN's energies, in the same gap, has (+1/−1) at 0.40 eV.", "At a charge of −1, it has 1 Ni at 1.96 Å and 2 Ta at 2.02 Å, where S had 2 Ni at 2.21 to 2.34 Å and 2 Ta at 2.49 Å (of which 1 Ni is now 2.81 Å away), and lies 0.5 Å off the site. At a charge of +1, it has 1 Ni at 1.90 Å, 1 S at 1.90 Å and 2 Ta at 2.06 Å, where S had 2 Ni at 2.21 to 2.34 Å and 2 Ta at 2.49 Å (of which 1 Ni is now 3.63 Å away), and lies 1.2 Å off the site.", "The remaining notes are on the crystal's structure and ground state.", "At its size, the gap in r²SCAN is typically 20 to 40% too narrow, by our tests, and can be under half the real one."], "on_the_method": {"known_error": "Only two deep acceptors' levels were checked, which were 0.06 and 0.13 eV deeper than measured."}}, "run_times": {"this_property": ["Our DFT code, HSE06 single point with band energies (26 atoms, 32 k-points, bands at 6 k-points): 5.5 min on 32 vCPUs (AMD EPYC).", "Our DFT code, HSE06 single point (26 atoms, 32 k-points): 3.2 min on 32 vCPUs (AMD EPYC).", "Our DFT code, r²SCAN single point with band energies (26 atoms, 40 k-points, bands at 4 k-points): 34 s on 4 vCPUs (AMD EPYC).", "Our DFT code, r²SCAN DFPT Γ-point phonons, permittivity and Born charges with their ground state (26 atoms, 60 k-points, 144-point k-mesh for the density and further k-points of its own for the field's response): 17 s on one H100 GPU.", "pydefect, finite-size charge corrections, 13 runs: 2 to 3 s each on 4 vCPUs, summing to 31 s.", "Its runs, timed or not, include those on the perfect crystal, and the semilocal search for the defect's structures."]}}